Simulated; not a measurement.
{"formula": "Ni3Cu", "space_group": "P-6m2", "property": "magnetocrystalline anisotropy and orbital moments", "method": {"name": "r²SCAN with spin–orbit coupling, in the projected form, by second variation, summed by tetrahedra", "program": "dft", "known_error": "On 20 ferromagnetic metals in our tests, given their measured structures and orders, it had the measured easy direction for 16 and the anisotropy constant within a factor of two for 10, but another order can reverse its sign. r²SCAN has no unique form for spins that can tilt. On 60 random magnets with small cells, in the DFT code but with smearing, older PAW data and coarser k-meshes, the spin–orbit part in its multicollinear form, which we trust less, differed from the projected form's by a median of 21%, and had the other sign for 6. In the projected form, second variation came within 10% of self-consistent runs for 56 of the 58 of those that had both."}, "notes": ["The anisotropy is for 0 K, and includes the dipolar energy. We haven't tested the orbital moments against measurements.", "The remaining notes are on the crystal's structure and ground state.", "r²SCAN can give a metal moments that are too large, or that the real one lacks, and can choose the wrong order."], "caution": "The crystal's structure or ground state is in some doubt; see the notes after the results.", "values": {"anisotropy_constant_MJ_per_m3": -0.37, "anisotropy_energy_meV_per_magnetic_atom": -0.033, "easy_plane_at_right_angles_to": "c", "direction_is_clear_of_the_k_point_error": true, "orbital_moments_μB": {"spins along c": {"Ni1": 0.042, "Ni2": 0.057}, "spins along a": {"Ni1": 0.05, "Ni2": 0.052}}}, "structure": {"cell": {"a": 2.468, "c": 8.165}, "sites": [["Ni", "1a", 0, 0, 0], ["Ni", "2h", "1/3", "2/3", 0.2452], ["Cu", "1b", 0, 0, 0.5]], "relaxed_in": "r²SCAN", "starting_structure": "a calculated one from the Alexandria database"}, "ground_state": {"method": "r²SCAN", "program": "dft", "energy_above_hull_meV_per_atom": 48, "magnetic_order": "antiferromagnetic", "kind_of_order_is_decided_in_this_method": false}, "notes_on_the_results": {"notes": ["In the calculated order, spins are parallel out to 4.00 Å, and opposed in all of the Ni2–Ni2 pairs at 4.16 Å and in none of the Ni1–Ni2 pairs at 4.27 Å. An element's sites are numbered as they come in the structure. The real crystal's pattern can be another.", "Spin–orbit coupling is added to the collinear state by second variation. In r²SCAN the spin moments within atomic spheres are Ni1 ±0.78, Ni2 ±0.71 μB.", "The spins lie in the plane at right angles to c. Along c they cost 0.0333 meV per magnetic atom more, so K = −0.371 MJ/m³, to within about 0.031 from the k-points and how they are summed.", "In meV per magnetic atom, the energy along a less that along c is made of −0.0147 from spin–orbit coupling in second variation with smearing, −0.0045 from removing the smearing and −0.0141 from the dipolar fields between the atoms (without a sample's shape). Half the change in each element's spin–orbit energy is Ni −0.0196, Cu +0.0042. That splits what two elements cause together equally between them, and would add up to the first part if second order were exact.", "Orbital moments are means over a site's atoms, projected on orthogonalised (Löwdin) atomic orbitals, in second variation, and positive where parallel to the atom's spin.", "The dipolar part is summed over the spin density of the run without spin–orbit coupling. It leaves out each atom's field on itself, taking an atom to be all the points that lie nearest to it. With touching spheres as the atoms, it would be −0.0140 meV per magnetic atom, in place of −0.0141.", "In its projected form, r²SCAN sees the spin density only along the direction that is being tested, so a tilt of the spins away from that direction has no exchange field.", "The finest k-mesh has 18,225 points. The directions' energies are summed on it by tetrahedra, which have no smearing but converge more slowly with the k-mesh. The density, the spin and orbital moments and the elements' shares have a Gaussian smearing of 0.1 eV. The PAW data and the cutoff, of 528 eV, are the defaults of the DFT code.", "The remaining notes are on the crystal's structure and ground state.", "Another structure of this formula, one from Alexandria in space group R-3m, lies 22 meV per atom below the crystal.", "The magnetic order is undecided, since the lowest states are too close to rank with confidence."]}, "run_times": {"this_property": ["r²SCAN single point (8 atoms, 675 k-points, spin-polarised): 63 s on 4 vCPUs (Intel Xeon).", "NumPy and SciPy, dipolar sum over the spin density: 7 s on 4 vCPUs (Intel Xeon).", "r²SCAN single point with force-theorem magnetic anisotropy, continued from the converged state, 2 runs (8 atoms, 675 k-points, spin-polarised): 9.8 min (5,400-point k-mesh for the non-self-consistent bands) and 20 min (18,225-point k-mesh for the non-self-consistent bands) on 4 vCPUs (Intel Xeon).", "Together these used 2.1 vCPU-hours."]}}